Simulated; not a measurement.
{"formula": "C18H14N4OS", "space_group": "P2_1", "property": "Bader charges", "method": {"name": "r²SCAN+rVV10, with Bader's analysis of the density", "program": "our DFT code", "known_error": "In our tests on over 100 crystals, our DFT code's and VASP's mean charges of an element differed by 0.01 e in the median, and by about 0.3 e at most, in perchlorates, where our DFT code's match a calculation with all the electrons."}, "notes": ["Sites are numbered by element in the order of the structure's list, and are given only where an element's atoms differ by 0.05 e or more.", "A Bader charge is not an oxidation state: in a salt it's usually smaller, and in an alloy it also counts how the atoms share the space.", "Our own script averages the atoms' charges, and gives any maximum of the density on a bond between two like atoms of a non-metal or metalloid to those atoms."], "caution": "The crystal's structure or ground state is in some doubt; see the notes after the results.", "values": {"mean_charges_e": {"C": 0.22, "H": 0.1, "O": -1.23, "N": -1.1, "S": 0.31}, "charges_of_unlike_sites_e": {"C1": -0.03, "C2": -0.02, "C3": -0.03, "C4": -0.05, "C5": -0.05, "C6": 0.47, "C7": 0.0, "C8": -0.03, "C9": -0.04, "C10": 0.0, "C11": 0.01, "C12": -0.29, "C13": 1.46, "C14": 0.31, "C15": 0.63, "C16": -0.01, "C17": 0.49, "C18": 1.09, "H1": 0.08, "H2": 0.06, "H3": 0.07, "H4": 0.09, "H5": 0.06, "H6": 0.05, "H7": 0.03, "H8": 0.11, "H9": 0.09, "H10": 0.08, "H11": 0.04, "H12": 0.53, "H13": 0.05, "H14": 0.08, "N1": -0.8, "N2": -1.39, "N3": -1.33, "N4": -0.89}, "mean_basin_volumes_Å3": {"C": 10.0, "H": 6.2, "O": 18.3, "N": 13.4, "S": 24.0}}, "structure": {"cell": {"a": 4.44, "b": 18.632, "c": 9.259, "beta": 102.88}, "sites": [["C", "2a", 0.0028, 0, 0.3237], ["C", "2a", 0.0087, 0.5694, 0.2783], ["C", "2a", 0.0327, 0.6673, 0.0539], ["C", "2a", 0.0451, 0.9487, 0.2191], ["C", "2a", 0.1507, 0.4471, 0.9189], ["C", "2a", 0.1756, 0.1095, 0.9738], ["C", "2a", 0.1891, 0.0592, 0.8615], ["C", "2a", 0.2114, 0.6265, 0.3058], ["C", "2a", 0.2238, 0.6755, 0.192], ["C", "2a", 0.2293, 0.5498, 0.7126], ["C", "2a", 0.2096, 0.2698, 0.5064], ["C", "2a", 0.2573, 0.3399, 0.5367], ["C", "2a", 0.2801, 0.2356, 0.3767], ["C", "2a", 0.3773, 0.8354, 0.9416], ["C", "2a", 0.3874, 0.9961, 0.8963], ["C", "2a", 0.3964, 0.4962, 0.96], ["C", "2a", 0.4255, 0.5496, 0.8547], ["C", "2a", 0.4361, 0.3439, 0.2833], ["H", "2a", 0.0021, 0.5303, 0.3637], ["H", "2a", 0.04, 0.7037, 0.9635], ["H", "2a", 0.1585, 0.0017, 0.4319], ["H", "2a", 0.1169, 0.2355, 0.5807], ["H", "2a", 0.113, 0.4082, 0.9993], ["H", "2a", 0.1508, 0.8116, 0.8965], ["H", "2a", 0.2348, 0.9108, 0.2467], ["H", "2a", 0.2056, 0.3643, 0.6349], ["H", "2a", 0.2578, 0.5916, 0.6357], ["H", "2a", 0.367, 0.6327, 0.4134], ["H", "2a", 0.3877, 0.7196, 0.2127], ["H", "2a", 0.3248, 0.1349, 0.1972], ["H", "2a", 0.3676, 0.8701, 0.0345], ["H", "2a", 0.4555, 0.2927, 0.0229], ["O", "2a", 0.2485, 0.1694, 0.3604], ["N", "2a", 0.3398, 0.946, 0.7929], ["N", "2a", 0.3591, 0.1021, 0.1117], ["N", "2a", 0.3814, 0.2749, 0.2728], ["N", "2a", 0.4721, 0.8784, 0.8272], ["S", "2a", 0.4008, 0.4014, 0.4297]], "relaxed_in": "r²SCAN+rVV10", "starting_structure": "a measured one from the Crystallography Open Database"}, "ground_state": {"method": "r²SCAN+rVV10", "program": "our DFT code", "energy_above_hull_meV_per_atom": 243, "magnetic_order": "none"}, "notes_on_the_results": {"notes": ["The basins leave out 3% of the cell, where the density is under 0.001 electrons per bohr³.", "The remaining notes are on the crystal's structure and ground state.", "In our tests on crystals of molecules, so narrow a gap in r²SCAN+rVV10 was typically 25 to 40% narrower than HSE06's, which may itself be too narrow."]}, "run_times": {"this_property": ["Our DFT code, r²SCAN+rVV10 single point with Bader charges (76 atoms, 54 k-points): 95 s on 16 vCPUs (Intel Xeon)."]}}